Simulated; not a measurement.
{"formula": "Pd3Ge4", "space_group": "R-3m", "property": "relaxed structure and formation energy", "method": {"name": "r²SCAN", "program": "dft", "known_error": "On alloys and other crystals with few anions or none in our tests, it missed measured formation enthalpies by 0.05 eV per atom and volumes by 1.5% on average. Its competing phases and elements may have used one too. Put on one zero, their energies agreed within 0.13 meV per atom in nine of ten, but about one magnetic run in fifty ended in another state."}, "notes": ["A learned potential took the relaxation's first steps, and DFT finished it. No distortion of lower symmetry was looked for, except any that an order of spins or orbitals brings, so the crystal may be unstable against one.", "The hull is built from a list of measured and predicted phases of these elements, in the same method. Most of those were relaxed by a learned potential and then loosely by DFT, which in a few left the potential's cell as it was.", "In our tests the cohesive energies of 22 transition metals missed by 0.4 eV per atom on average, and a compound carries its elements' errors in proportion.", "The states at the Fermi level are averaged over about 0.1 eV.", "A label such as Pd1 counts that element's sites, in the structure's order.", "The formation energy is relative to fcc Pd (ferromagnetic in r²SCAN, unlike the real metal; the moments lower it by about 10 meV per atom) and diamond Ge.", "Our list of phases has no other structure of this formula, so none was compared."], "structure": {"cell": {"a": 3.941, "c": 27.169}, "sites": [["Pd", "3a", 0, 0, 0], ["Pd", "6c", 0, 0, 0.0989], ["Ge", "6c", 0, 0, 0.1951], ["Ge", "6c", 0, 0, 0.3805]], "relaxed_in": "r²SCAN", "before_relaxation": {"source": "a calculated one from the Alexandria database", "space_group": "R-3m", "cell": {"a": 3.99, "c": 27.349}, "sites": [["Pd", "3a", 0, 0, 0], ["Pd", "6c", 0, 0, 0.0989], ["Ge", "6c", 0, 0, 0.1958], ["Ge", "6c", 0, 0, 0.3807]]}}, "values": {"formation_energy_eV_per_atom": -0.233, "energy_above_hull_meV_per_atom": 125, "cohesive_energy_eV_per_atom": 4.21, "band_gap_eV": 0.0, "states_at_fermi_level_per_eV_per_atom": 0.36, "unenhanced_sommerfeld_coefficient_mJ_per_K2_per_mol_of_atoms": 0.86, "density_g_per_cm3": 8.31, "volume_Å3_per_atom": 17.4, "magnetic_order": "none", "dimensions_of_bonding": 3, "is_polar": false, "nearest_neighbours_Å": {"Pd–Ge": 2.51}, "neighbours": {"Pd1": "6 Ge at 2.61 Å and 2 Pd at 2.69 Å", "Pd2": "7 Ge (3 at 2.51, 1 at 2.61 and 3 at 2.67 Å) and 1 Pd at 2.69 Å", "Ge1": "4 Pd (3 at 2.51 and 1 at 2.61 Å) and 3 Ge at 2.75 Å", "Ge2": "6 Pd (3 at 2.61 and 3 at 2.67 Å)"}, "lowest_mixture_of_other_formulas": [{"formula": "PdGe", "space_group": "Pnma", "share_of_atoms": 0.857, "formation_energy_eV_per_atom": -0.418, "structure_is_from": "the Materials Project"}, {"formula": "Ge", "share_of_atoms": 0.143}], "energy_above_that_mixture_meV_per_atom": 125}, "notes_on_the_results": {"notes": ["No lower state came from starting with parallel spins."]}, "run_times": {"relaxation_and_ground_state": ["The learned potential PET-MAD, first guess at the structure, which DFT may not use (7 atoms): 9 s on 4 vCPUs (AMD EPYC).", "r²SCAN single point, 5 runs (7 atoms): from 8 s (100 k-points, spin-polarised) to 15 s (784 k-points) on 4 vCPUs, summing to 53 s.", "r²SCAN relaxation (7 atoms, 432 k-points, 6 steps): 16 s on 4 vCPUs (Intel Xeon 6975P-C).", "r²SCAN single point with band energies (7 atoms, 432 k-points, bands at 208 k-points): 14 s on 4 vCPUs (AMD EPYC 9R45).", "Together these used 6.1 vCPU-minutes."]}}